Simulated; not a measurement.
{"formula": "Y4CAsS2", "space_group": "I4/mmm", "property": "optical response and colour of a metal", "method": {"name": "r²SCAN", "program": "dft", "known_error": "In our tests on 21 metals, its reflectance near 633 nm missed the measured one by 4 percentage points in the median, but by 19 to 28 in copper, TiN and AuAl₂, and in an earlier test by 38 in VN."}, "notes": ["The spectrum is that of independent particles, without local fields or spin–orbit coupling. The free electrons' damping isn't calculated, but taken as 0.1 eV. The transitions between bands are smeared by 0.1 eV, and their lifetimes, which would smooth peaks and dips, are left out.", "A reflectance is a flat surface's at normal incidence, and the colour is that of its mirror reflection in daylight. They and ε are means over polarisations. The film is free-standing and has that mean ε, and the sunlight is AM1.5G. The sphere is far smaller than the wavelength, and a value for a range is a mean over photon energy. The dip is the lowest clear local minimum from 390 to 750 nm, and its place is only rough.", "The lowest plasmon is taken as the first energy at which ε₁ rises through zero with an ε₂ under 2, or under 5 if that zero is sharp. The strongest peak of energy loss can lie far higher. Over 8 eV ε₁ often grazes zero, so the plasmon can be many eV wide, and another zero could have counted. Its energy hasn't been tested against measurement."], "structure": {"cell": {"a": 5.547, "c": 10.938}, "sites": [["Y", "4c", 0, 0.5, 0], ["Y", "4e", 0, 0, 0.2233], ["C", "2a", 0, 0, 0], ["As", "2b", 0, 0, 0.5], ["S", "4d", 0, 0.5, 0.25]], "relaxed_in": "r²SCAN", "starting_structure": "a calculated one, made by putting other elements into a structure from the Materials Project or the Crystallography Open Database and relaxing it with the learned potential PET-OMat"}, "values": {"unscreened_plasma_energy_of_free_electrons_eV": 3.68, "least_unscreened_plasma_energy_over_polarisations_eV": 3.56, "polarisation_of_plasmon_and_onset": "none, as they are those of the mean ε", "lowest_plasmon_eV": 17.21, "interband_onset_eV": null, "reflectance_percent": {"450 nm": 25, "550 nm": 28, "633 nm": 32, "650 nm": 32}, "permittivity_at_633_nm": {"ε1": 4.1, "ε2": 7.9}, "dip_in_reflectance": {"wavelength_nm": 480, "reflectance_percent": 24}, "interband_ε2": {"0.5 eV": 4.4, "0.75 eV": 2.3, "1 eV": 2.8, "1.25 eV": 4.8, "1.5 eV": 6.3, "2 eV": 7.5, "3 eV": 6.0, "5 eV": 7.0}, "colour_CIELAB": {"L*": 60, "a*": 4, "b*": 5, "C*": 6}, "sunlight_absorbed_by_an_opaque_piece_percent": 65, "daylight_through_a_10_nm_film_percent": 53, "width_of_hyperbolic_range_eV": 0.0, "absorption_of_a_small_sphere_in_water_um2_per_um3": {"400 to 700 nm": 15, "700 to 1350 nm": 11}, "mean_interband_ε2_from_800_to_2500_nm": 3.8}, "ground_state": {"method": "r²SCAN", "program": "dft", "energy_above_hull_meV_per_atom": 109, "magnetic_order": "none"}, "notes_on_the_results": {"notes": ["The free electrons' plasma energy is 3.68 eV (3.7 across c and 3.6 along c). The mean ε₁ first rises through zero at 1.05 eV, but with an ε₂ of 4.3 that is too damped to count as a plasmon. With such a loss a zero counts only if its width is under a fifth of its energy, and this one's width is 0.32 eV. The lowest zero that is sharp, or has little loss, is the plasmon at 17.21 eV. By axis, the lowest plasmons are: none under 8 eV (a zero at 1.11 eV is too damped) across c and 0.96 eV along c.", "Up to 8 eV, the mean ε₂ of the transitions between bands has local peaks of 8.0 at 1.8 eV and 7.8 at 6.3 eV. It is already over 1 at 0.3 eV, the lowest energy that is looked at, so no onset is given. A clear window, in which it stays under 1 just above the plasmon, is looked for only where the plasmon lies under 5 eV.", "Between 0.5 and 5 eV, a small sphere of it in water absorbs with its most prominent peak at 0.98 eV, where its cross-section for each volume is 20 μm² per μm³ and ε is −3.6 + 4.4i for the polarisation that absorbs most. By 5 eV that cross-section has risen further, to 38. The sphere's plasmon needs ε₁ near −3.5 and a small ε₂.", "From 5.90 eV to 6.44 eV, ε₁ is negative for one polarisation and positive for another, and that is the widest of several such stretches. But to count as hyperbolic it has to be larger in size than ε₂ in both, and no such range is 0.05 eV wide. Within that stretch it comes nearest at 6.12 eV, where ε is 3.3 + 7.9i across c and −0.51 + 6.7i along c."]}, "run_times": {"this_property": ["r²SCAN single point with independent-particle optics (8 atoms, 392 k-points, 196-point k-mesh for the optics, 109 bands, k·p interpolation between the k-points): 75 s on 4 vCPUs (Intel Xeon)."]}}